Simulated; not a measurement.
{"formula": "Ba2InRhO6", "space_group": "Fm-3m", "property": "relaxed structure and formation energy", "method": {"name": "r²SCAN", "program": "dft", "known_error": "On oxides and halides in our tests, it missed measured formation enthalpies by 0.07 eV per atom and volumes by 1% on average. Its competing phases and elements may have used any of our builds. Put on one zero, their energies agreed within 0.13 meV per atom in nine of ten, but about one magnetic run in fifty ended in another state."}, "notes": ["A learned potential took the relaxation's first steps, and DFT finished it. No distortion of lower symmetry was looked for, except any that an order of spins or orbitals brings, so the crystal may be unstable against one.", "The hull is built from a list of measured and predicted phases of these elements, in the same method. Most of those were relaxed by a learned potential and then loosely by DFT, which in a few left the potential's cell as it was.", "In our tests the cohesive energies of 22 transition metals missed by 0.4 eV per atom on average, and a compound carries its elements' errors in proportion.", "The states at the Fermi level are averaged over about 0.1 eV.", "The formation energy is relative to bcc Ba, tetragonal In, fcc Rh and O₂ molecules.", "Our list of phases has no other structure of this formula, so none was compared.", "Without a U, r²SCAN can turn an insulating oxide or halide with moments into a metal.", "The calculation leaves out spin–orbit coupling, which is strong on Rh, and can change or remove the moments, and with them the order and any gap.", "r²SCAN can give a metal moments that are too large, or that the real one lacks, and can choose the wrong order."], "caution": "Some of these results are doubtful; see the notes after them.", "values": {"formation_energy_eV_per_atom": -2.016, "energy_above_hull_meV_per_atom": 8, "cohesive_energy_eV_per_atom": 4.91, "band_gap_eV": 0.0, "states_at_fermi_level_per_eV_per_atom": 0.41, "unenhanced_sommerfeld_coefficient_mJ_per_K2_per_mol_of_atoms": 0.97, "density_g_per_cm3": 7.07, "volume_Å3_per_atom": 13.82, "magnetic_order": "ferromagnetic", "kind_of_order_is_decided_in_this_method": true, "net_moment_μB_per_formula_unit": 2.0, "dimensions_of_bonding": 3, "is_polar": false, "nearest_neighbours_Å": {"Rh–O": 1.97, "In–O": 2.14, "Ba–O": 2.9}, "neighbours": {"Ba": "12 O at 2.90 Å [BaO₁₂ cuboctahedron]", "In": "6 O at 2.14 Å [InO₆ octahedron]", "Rh": "6 O at 1.97 Å [RhO₆ octahedron]", "O": "1 Rh at 1.97 Å, 1 In at 2.14 Å (Rh–O–In 180°) and 4 Ba at 2.90 Å"}, "shortest_distances_of_other_pairs_Å": {"Ba–In": 3.55, "Ba–Rh": 3.55}, "lowest_mixture_of_other_formulas": [{"formula": "Ba3InRh2O9", "space_group": "P6_3/mmc", "share_of_atoms": 0.75, "formation_energy_eV_per_atom": -1.984, "structure_is_by_analogy": true}, {"formula": "BaIn2O4", "space_group": "P2_1/m", "share_of_atoms": 0.175, "formation_energy_eV_per_atom": -2.17, "structure_is_from": "OQMD"}, {"formula": "BaO2", "space_group": "I4/mmm", "share_of_atoms": 0.075, "formation_energy_eV_per_atom": -2.087, "structure_is_from": "the Materials Project"}], "energy_above_that_mixture_meV_per_atom": 8}, "structure": {"cell": {"a": 8.207}, "sites": [["Ba", "8c", 0.25, 0.25, 0.25], ["In", "4a", 0, 0, 0], ["Rh", "4b", 0.5, 0.5, 0.5], ["O", "24e", 0.2605, 0, 0]], "relaxed_in": "r²SCAN", "before_relaxation": {"source": "a calculated one from the Alexandria database", "space_group": "Fm-3m", "cell": {"a": 8.325}, "sites": [["Ba", "8c", 0.25, 0.25, 0.25], ["In", "4a", 0, 0, 0], ["Rh", "4b", 0.5, 0.5, 0.5], ["O", "24e", 0.2598, 0, 0]]}}, "notes_on_the_results": {"notes": ["Through its 12 O, Ba shares faces with 6 Ba, 4 In and 4 Rh, and corners with 12 Ba. Through its 6 O, In shares faces with 8 Ba, and corners with 6 Rh. Through its 6 O, Rh shares faces with 8 Ba, and corners with 6 In.", "The Rh ions lie on a symmetry axis and, by a rough count from the net moment, may have their d level partly filled. Uniform strains that split it led to no clearly lower state, but no run started from a Jahn–Teller distortion that alternates from ion to ion. So r²SCAN could have missed a gap that needs such a distortion, or an order of the orbitals or charges."]}, "run_times": {"relaxation_and_ground_state": ["The learned potential PET-MAD, first guess at the structure, which DFT may not use (10 atoms): 13 s on 4 vCPUs (AMD EPYC).", "r²SCAN single point, 13 runs: from 7 s (10 atoms, 6×6×6 k-mesh, light settings) to 24 s (20 atoms, 108 k-points, spin-polarised, light settings) on 4 vCPUs, summing to 2.7 min.", "r²SCAN single point, 3 runs (spin-polarised): from 12 s (40 atoms, 64 k-points, light settings) to 22 s (40 atoms, 256 k-points) on 16 vCPUs (AMD EPYC), summing to 50 s.", "r²SCAN relaxation, 3 runs (spin-polarised): from 7 s (10 atoms, 7×7×7 k-mesh, 5 steps) to 51 s (40 atoms, 256 k-points, 5 steps) on 16 vCPUs (AMD EPYC), summing to 77 s.", "r²SCAN single point with band energies (10 atoms, 1,024 k-points, bands at 72 k-points, spin-polarised): 12 s on 16 vCPUs (AMD EPYC).", "r²SCAN single point with band energies (10 atoms, 1,024 k-points, bands at 3 k-points, spin-polarised): 23 s on 4 vCPUs (Intel Xeon).", "Together these used 50 vCPU-minutes."]}}